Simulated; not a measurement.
{"formula": "Sc6Rh2Ga", "space_group": "Immm", "property": "relaxed structure and formation energy", "method": {"name": "r²SCAN", "program": "dft", "known_error": "On alloys and other crystals with few anions or none in our tests, it missed measured formation enthalpies by 0.05 eV per atom and volumes by 1.5% on average. Its competing phases and elements may have used any of our builds. Put on one zero, their energies agreed within 0.13 meV per atom in nine of ten, but about one magnetic run in fifty ended in another state."}, "notes": ["A learned potential took the relaxation's first steps, and DFT finished it. No distortion of lower symmetry was looked for, except any that an order of spins or orbitals brings, so the crystal may be unstable against one.", "The hull is built from a list of measured and predicted phases of these elements, in the same method. Most of those were relaxed by a learned potential and then loosely by DFT, which in a few left the potential's cell as it was.", "In our tests the cohesive energies of 22 transition metals missed by 0.4 eV per atom on average, and a compound carries its elements' errors in proportion.", "The states at the Fermi level are averaged over about 0.1 eV.", "A label such as Sc1 counts that element's sites, in the structure's order.", "The formation energy is relative to hcp Sc (ferromagnetic in r²SCAN, unlike the real metal; the moments lower that metal by about 40 meV per Sc atom), fcc Rh and α-Ga.", "Our list of phases has no other structure of this formula, so none was compared."], "structure": {"cell": {"a": 8.755, "b": 8.822, "c": 9.53}, "sites": [["Sc", "8l", 0, 0.302, 0.24], ["Sc", "8m", 0.2012, 0, 0.1698], ["Sc", "8n", 0.282, 0.3195, 0], ["Rh", "4g", 0, 0.1661, 0], ["Rh", "4i", 0, 0, 0.3619], ["Ga", "2b", 0, 0.5, 0.5], ["Ga", "2d", 0.5, 0, 0.5]], "relaxed_in": "r²SCAN", "before_relaxation": {"source": "a calculated one from the Alexandria database", "space_group": "Immm", "cell": {"a": 8.782, "b": 8.789, "c": 9.598}, "sites": [["Sc", "8l", 0, 0.3017, 0.2408], ["Sc", "8m", 0.2042, 0, 0.1698], ["Sc", "8n", 0.282, 0.319, 0], ["Rh", "4g", 0, 0.1663, 0], ["Rh", "4i", 0, 0, 0.3607], ["Ga", "2b", 0, 0.5, 0.5], ["Ga", "2d", 0.5, 0, 0.5]]}}, "values": {"formation_energy_eV_per_atom": -0.648, "energy_above_hull_meV_per_atom": 36, "cohesive_energy_eV_per_atom": 4.86, "band_gap_eV": 0.0, "states_at_fermi_level_per_eV_per_atom": 0.93, "unenhanced_sommerfeld_coefficient_mJ_per_K2_per_mol_of_atoms": 2.19, "density_g_per_cm3": 4.92, "volume_Å3_per_atom": 20.45, "magnetic_order": "none", "dimensions_of_bonding": 3, "is_polar": false, "nearest_neighbours_Å": {"Sc–Rh": 2.54, "Sc–Ga": 2.88}, "neighbours": {"Sc1": "2 Rh at 2.58 and 2.91 Å, 2 Ga at 2.88 and 3.03 Å and 9 Sc at 3.26 to 3.49 Å", "Sc2": "3 Rh (1 at 2.54 and 2 at 2.81 Å), 1 Ga at 3.08 Å and 10 Sc at 3.24 to 3.53 Å", "Sc3": "3 Rh (2 at 2.81 and 1 at 2.82 Å), 2 Ga at 2.94 and 3.40 Å and 9 Sc at 3.18 to 3.53 Å", "Rh1": "8 Sc (2 at 2.58, 4 at 2.81 and 2 at 2.82 Å), 1 Rh at 2.93 Å and 1 Ga at 2.95 Å", "Rh2": "8 Sc (2 at 2.54, 4 at 2.81 and 2 at 2.91 Å) and 1 Rh at 2.63 Å", "Ga1": "12 Sc (4 at 3.03, 4 at 3.08 and 4 at 3.40 Å) [icosahedron]", "Ga2": "8 Sc (4 at 2.88 and 4 at 2.94 Å) and 2 Rh at 2.95 Å"}, "lowest_mixture_of_other_formulas": [{"formula": "Sc50Rh13Ga3", "space_group": "Fm-3", "share_of_atoms": 0.407, "formation_energy_eV_per_atom": -0.533, "structure_is_by_analogy": true}, {"formula": "Sc8RhGa3", "space_group": "P6_3mc", "share_of_atoms": 0.37, "formation_energy_eV_per_atom": -0.615, "structure_is_by_analogy": true}, {"formula": "ScRh", "space_group": "Pm-3m", "share_of_atoms": 0.222, "formation_energy_eV_per_atom": -1.075, "structure_is_from": "the Materials Project"}], "energy_above_that_mixture_meV_per_atom": 36}, "notes_on_the_results": {"notes": ["The relaxed crystal is itself among the listed phases, one from Alexandria.", "No lower state came from starting with parallel or opposed spins."]}, "run_times": {"relaxation_and_ground_state": ["The learned potential PET-MAD, first guess at the structure, which DFT may not use (18 atoms): 16 s on 4 vCPUs (AMD EPYC).", "r²SCAN single point, 2 runs (18 atoms): 17 s (5×5×5 k-mesh, light settings) and 28 s (3×3×3 k-mesh, spin-polarised) on 4 vCPUs (AMD EPYC).", "r²SCAN single point, 19 runs (18 atoms): from 16 s to 76 s (both of those: 5×5×5 k-mesh, spin-polarised, light settings) on 16 vCPUs, summing to 10 min.", "r²SCAN relaxation (18 atoms, 108 k-points, 5 steps): 17 s on 16 vCPUs (AMD EPYC).", "r²SCAN single point with band energies (18 atoms, 5×5×5 k-mesh, bands at 102 k-points): 16 s on 16 vCPUs (AMD EPYC).", "Together these used 2.9 vCPU-hours."]}}